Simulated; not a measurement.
{"formula": "LiTi2O4", "space_group": "Fd-3m", "property": "the optical frequencies, with the atoms that move in each", "method": {"name": "lattice dynamics at Γ, starting from the crystal as relaxed in HSEsol", "program": "Our DFT code for the ground state", "in_general": "The harmonic frequencies at the zone centre of the primitive cell are calculated in the ground state's own method and magnetic order, for a metal or an insulator. They leave out the longitudinal shift, anharmonicity and the rest of the zone, so they can't show that a crystal is stable. Against 15 or more crystals' measurements, r²SCAN's and HSE06's highest frequency was typically 2 or 3% off, more if soft. Our DFT code gives the force constants, or VASP the forces on displaced atoms, from which our own scripts take them. The scripts impose the crystal's symmetry and the acoustic sum rule, and find the modes."}, "structure": {"origin_choice": 2, "cell": {"a": 8.351}, "sites": [["Li", "8a", 0.125, 0.125, 0.125], ["Ti", "16d", 0.5, 0.5, 0.5], ["O", "32e", 0.2631, 0.2631, 0.2631]], "relaxed_in": "HSEsol", "starting_structure": "a measured one from the Crystallography Open Database"}, "values": {"lowest_optical_vibration_at_Γ_in_cm⁻¹": null, "highest_vibration_at_Γ_without_the_longitudinal_shift_in_cm⁻¹": null}, "notes_on_the_results": {"notes": ["Optical vibrations: no result. Its electrons found their state only from a start with a U, so the response's own runs could settle in another."]}}